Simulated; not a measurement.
{"formula": "CaZrPd2", "space_group": "P4/mmm", "property": "optical response and colour of a metal", "method": {"name": "r²SCAN", "program": "dft", "known_error": "In our tests on 21 metals, its reflectance near 633 nm missed the measured one by 4 percentage points in the median, but by 19 to 28 in copper, TiN and AuAl₂, and in an earlier test by 38 in VN."}, "notes": ["The spectrum is that of independent particles, without local fields or spin–orbit coupling. The free electrons' damping isn't calculated, but taken as 0.1 eV. The transitions between bands are smeared by 0.1 eV, and their lifetimes, which would smooth peaks and dips, are left out.", "A reflectance is a flat surface's at normal incidence, and the colour is that of its mirror reflection in daylight. They and ε are means over polarisations. The film is free-standing and has that mean ε, and the sunlight is AM1.5G. The sphere is far smaller than the wavelength, and a value for a range is a mean over photon energy.", "The lowest plasmon is taken as the first energy at which ε₁ rises through zero with an ε₂ under 2, or under 5 if that zero is sharp. The strongest peak of energy loss can lie far higher. Over 8 eV ε₁ often grazes zero, so the plasmon can be many eV wide, and another zero could have counted. Its energy hasn't been tested against measurement."], "structure": {"cell": {"a": 3.395, "c": 7.153}, "sites": [["Ca", "1a", 0, 0, 0], ["Zr", "1b", 0, 0, 0.5], ["Pd", "2h", 0.5, 0.5, 0.296]], "relaxed_in": "r²SCAN", "starting_structure": "a calculated one from the Open Quantum Materials Database"}, "values": {"unscreened_plasma_energy_of_free_electrons_eV": 4.62, "least_unscreened_plasma_energy_over_polarisations_eV": 3.92, "polarisation_of_plasmon_and_onset": "across c", "lowest_plasmon_eV": 10.88, "interband_onset_eV": null, "reflectance_percent": {"450 nm": 42, "550 nm": 49, "633 nm": 58, "650 nm": 61}, "permittivity_at_633_nm": {"ε1": -4.9, "ε2": 11}, "interband_ε2": {"0.5 eV": 28, "0.75 eV": 32, "1 eV": 37, "1.25 eV": 26, "1.5 eV": 17, "2 eV": 10, "3 eV": 5.9, "5 eV": 10}, "plasmonic_quality_−ε1/ε2_at_633_nm": 0.45, "colour_CIELAB": {"L*": 76, "a*": 1, "b*": 8, "C*": 8}, "sunlight_absorbed_by_an_opaque_piece_percent": 42, "daylight_through_a_10_nm_film_percent": 38, "width_of_hyperbolic_range_eV": 0.0, "absorption_of_a_small_sphere_in_water_um2_per_um3": {"400 to 700 nm": 28, "700 to 1350 nm": 5.4}, "mean_interband_ε2_from_800_to_2500_nm": 29}, "ground_state": {"method": "r²SCAN", "program": "dft", "energy_above_hull_meV_per_atom": 1, "magnetic_order": "none"}, "notes_on_the_results": {"notes": ["The free electrons' plasma energy is 4.62 eV (4.9 across c and 3.9 along c). The plasmon is given for light polarised across c, where the crystal conducts best. That polarisation's ε₁ first rises through zero at 3.02 eV, but with an ε₂ of 5.8 that is too damped to count as a plasmon. The lowest zero that is sharp, or has little loss, is the plasmon at 10.88 eV.", "Up to 8 eV, the mean ε₂ of the transitions between bands has local peaks of 38 at 0.9 eV and 11 at 4.6 eV. For light polarised across c, the ε₂ of the transitions between bands is already over 1 at 0.3 eV, the lowest energy that is looked at, so no onset is given. A clear window, in which it stays under 1 just above the plasmon, is looked for only where the plasmon lies under 5 eV.", "At 633 nm, depending on the polarisation, it reflects 61% across c and 52% along c, a contrast of 8 points by the unrounded values.", "Between 0.5 and 5 eV, a small sphere of it in water absorbs with its most prominent peak at 2.96 eV, where its cross-section for each volume is 42 μm² per μm³ and ε is −0.95 + 6.5i for the polarisation that absorbs most. The sphere's plasmon needs ε₁ near −3.5 and a small ε₂.", "From 0.74 eV to 1.83 eV, ε₁ is negative for one polarisation and positive for another, and that is the widest of several such stretches. But to count as hyperbolic it has to be larger in size than ε₂ in both, and no such range is 0.05 eV wide. Within that stretch it comes nearest at 1.03 eV, where ε is −21 + 47i across c and 9.6 + 21i along c."]}, "run_times": {"this_property": ["r²SCAN single point with independent-particle optics (4 atoms, 726 k-points, 45 empty bands): 4.2 min on 4 vCPUs (AMD EPYC)."]}}